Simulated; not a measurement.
{"formula": "RbYP2O7", "space_group": "P2_1/c", "property": "electric field gradients and quadrupole couplings", "method": {"name": "r²SCAN", "program": "dft", "known_error": "In our tests on 74 crystals, 83 quadrupole couplings of various elements lay typically 10% from the measured ones, and within 25% four times in five, though small ones can be far off."}, "notes": ["The gradients are for atoms at rest. Vzz is the tensor's principal value of largest size. A coupling is the size of eQVzz/h, for the isotope's tabulated quadrupole moment Q (Stone, IAEA, INDC(NDS)-0833, 2021). A site's number counts its element's sites in the structure's order.", "The remaining notes are on the crystal's structure and ground state.", "The gap in r²SCAN is typically 20 to 30% too narrow, by our tests."], "structure": {"cell": {"a": 7.723, "b": 10.994, "c": 8.703, "beta": 105.52}, "sites": [["Rb", "4e", 0.188, 0.1775, 0.0623], ["Y", "4e", 0.2332, 0.5963, 0.2512], ["P", "4e", 0.1294, 0.6018, 0.815], ["P", "4e", 0.4372, 0.639, 0.687], ["O", "4e", 0.0098, 0.5043, 0.7155], ["O", "4e", 0.0755, 0.7283, 0.7473], ["O", "4e", 0.138, 0.5931, 0.9894], ["O", "4e", 0.3301, 0.5737, 0.8014], ["O", "4e", 0.332, 0.6104, 0.5175], ["O", "4e", 0.3776, 0.0813, 0.7667], ["O", "4e", 0.4492, 0.7264, 0.2279]], "relaxed_in": "r²SCAN", "starting_structure": "a measured one from the Crystallography Open Database"}, "values": {"sites": {"Rb": {"Vzz_1e21_V_per_m2": -3.42, "asymmetry": 0.2, "Vzz_axis": "towards a neighbouring O", "isotope": "87Rb", "quadrupole_coupling_size_MHz": 11.0, "highest_NQR_line_MHz": 5.55}, "Y": {"Vzz_1e21_V_per_m2": 3.99, "asymmetry": 0.79}, "P1": {"Vzz_1e21_V_per_m2": 5.27, "asymmetry": 0.11}, "P2": {"Vzz_1e21_V_per_m2": 5.66, "asymmetry": 0.07}, "O1": {"Vzz_1e21_V_per_m2": 8.39, "asymmetry": 0.09, "isotope": "17O", "quadrupole_coupling_size_MHz": 5.2, "highest_NQR_line_MHz": 1.56}, "O2": {"Vzz_1e21_V_per_m2": 8.39, "asymmetry": 0.18, "isotope": "17O", "quadrupole_coupling_size_MHz": 5.19, "highest_NQR_line_MHz": 1.55}, "O3": {"Vzz_1e21_V_per_m2": 8.58, "asymmetry": 0.2, "isotope": "17O", "quadrupole_coupling_size_MHz": 5.31, "highest_NQR_line_MHz": 1.58}, "O4": {"Vzz_1e21_V_per_m2": 12.9, "asymmetry": 0.51, "isotope": "17O", "quadrupole_coupling_size_MHz": 7.96, "highest_NQR_line_MHz": 2.28}, "O5": {"Vzz_1e21_V_per_m2": 8.62, "asymmetry": 0.1, "isotope": "17O", "quadrupole_coupling_size_MHz": 5.34, "highest_NQR_line_MHz": 1.6}, "O6": {"Vzz_1e21_V_per_m2": 8.4, "asymmetry": 0.18, "isotope": "17O", "quadrupole_coupling_size_MHz": 5.2, "highest_NQR_line_MHz": 1.55}, "O7": {"Vzz_1e21_V_per_m2": 8.58, "asymmetry": 0.17, "isotope": "17O", "quadrupole_coupling_size_MHz": 5.31, "highest_NQR_line_MHz": 1.58}}}, "ground_state": {"method": "r²SCAN", "program": "dft", "energy_above_hull_meV_per_atom": 0, "magnetic_order": "none"}, "run_times": {"this_property": ["r²SCAN single point with electric field gradients (44 atoms, 60 k-points): 23 s on 16 vCPUs (AMD EPYC)."]}}